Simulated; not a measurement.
{"formula": "CaPt2Zn3", "space_group": "P6/mmm", "property": "optical response and colour of a metal", "method": {"name": "r²SCAN", "program": "dft", "known_error": "In our tests on 21 metals, its reflectance near 633 nm missed the measured one by 4 percentage points in the median, but by 19 to 28 in copper, TiN and AuAl₂, and in an earlier test by 38 in VN."}, "notes": ["The spectrum is that of independent particles, without local fields or spin–orbit coupling. The free electrons' damping isn't calculated, but taken as 0.1 eV. The transitions between bands are smeared by 0.1 eV, and their lifetimes, which would smooth peaks and dips, are left out.", "A reflectance is a flat surface's at normal incidence, and the colour is that of its mirror reflection in daylight. They and ε are means over polarisations. The film is free-standing and has that mean ε, and the sunlight is AM1.5G. The sphere is far smaller than the wavelength, and a value for a range is a mean over photon energy.", "The lowest plasmon is taken as the first energy at which ε₁ rises through zero with an ε₂ under 2, or under 5 if that zero is sharp. The strongest peak of energy loss can lie far higher. Over 8 eV ε₁ often grazes zero, so the plasmon can be many eV wide, and another zero could have counted. Its energy hasn't been tested against measurement."], "caution": "The crystal's structure or ground state is in some doubt; see the notes after the results.", "structure": {"cell": {"a": 5.384, "c": 4.148}, "sites": [["Ca", "1a", 0, 0, 0], ["Pt", "2c", "1/3", "2/3", 0], ["Zn", "3g", 0.5, 0, 0.5]], "relaxed_in": "r²SCAN", "starting_structure": "a calculated one from the Open Quantum Materials Database"}, "values": {"unscreened_plasma_energy_of_free_electrons_eV": 6.32, "least_unscreened_plasma_energy_over_polarisations_eV": 4.87, "polarisation_of_plasmon_and_onset": "along c", "lowest_plasmon_eV": 11.83, "interband_onset_eV": null, "reflectance_percent": {"450 nm": 45, "550 nm": 60, "633 nm": 75, "650 nm": 75}, "permittivity_at_633_nm": {"ε1": -13, "ε2": 7.3}, "interband_ε2": {"0.5 eV": 55, "0.75 eV": 31, "1 eV": 23, "1.25 eV": 22, "1.5 eV": 18, "2 eV": 6.2, "3 eV": 6.2, "5 eV": 6.3}, "plasmonic_quality_−ε1/ε2_at_633_nm": 1.8, "colour_CIELAB": {"L*": 83, "a*": 5, "b*": 17, "C*": 17}, "sunlight_absorbed_by_an_opaque_piece_percent": 32, "daylight_through_a_10_nm_film_percent": 51, "width_of_hyperbolic_range_eV": 0.0, "absorption_of_a_small_sphere_in_water_um2_per_um3": {"400 to 700 nm": 30, "700 to 1350 nm": 4.2}, "mean_interband_ε2_from_800_to_2500_nm": 28}, "ground_state": {"method": "r²SCAN", "program": "dft", "energy_above_hull_meV_per_atom": 24, "magnetic_order": "none"}, "notes_on_the_results": {"notes": ["The free electrons' plasma energy is 6.32 eV (4.9 across c and 8.5 along c). The plasmon is given for light polarised along c, where the crystal conducts best. That polarisation's ε₁ first rises through zero at 7.19 eV, but with an ε₂ of 2.2 that is too damped to count as a plasmon. With such a loss a zero counts only if its width is under a fifth of its energy, and this one's width is 3.70 eV. The lowest zero that is sharp, or has little loss, is the plasmon at 11.83 eV.", "Up to 8 eV, the mean ε₂ of the transitions between bands has local peaks of 7.1 at 3.2 eV and 7.3 at 4.0 eV. For light polarised along c, the ε₂ of the transitions between bands is already over 1 at 0.3 eV, the lowest energy that is looked at, so no onset is given. A clear window, in which it stays under 1 just above the plasmon, is looked for only where the plasmon lies under 5 eV.", "At 633 nm, by axis, ε is −8.5 + 8.2i across c and −22 + 5.5i along c. Depending on the polarisation, it reflects 67% across c and 91% along c, a contrast of 24 points.", "Between 0.5 and 5 eV, a small sphere of it in water absorbs with its most prominent peak at 2.88 eV, where its cross-section for each volume is 45 μm² per μm³ and ε is −3.6 + 4.7i for the polarisation that absorbs most. By 5 eV that cross-section has risen further, to 71. The sphere's plasmon needs ε₁ near −3.5 and a small ε₂.", "From 2.63 eV to 5.45 eV, ε₁ is negative for one polarisation and positive for another, and that is the widest of several such stretches. But to count as hyperbolic it has to be larger in size than ε₂ in both, and no such range is 0.05 eV wide. Within that stretch it comes nearest at 3.69 eV, where ε is 2.9 + 5.8i across c and −2.7 + 5.4i along c.", "The remaining notes are on the crystal's structure and ground state.", "The crystal lies 24 meV per atom above another structure of this formula, one built by analogy with a form of CaNi₂Zn₃, in space group P6/mmm too but with its atoms arranged differently."]}, "run_times": {"this_property": ["r²SCAN single point with independent-particle optics (6 atoms, 704 k-points, 89 bands, k·p interpolation between the k-points): 39 s on 4 vCPUs (Intel Xeon)."]}}